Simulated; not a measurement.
{"title": "H₂(g) + CH₃* → H* + CH₄(g), at a surface Ga atom on GaP(001)-2×4 with mixed dimers", "sort": "exchange with a surface group", "process": "epitaxy on GaP from the vapour, or its doping, pretreatment or contamination", "equation": "H₂(g) + CH₃* → H* + CH₄(g)", "surface": "GaP(001)-2×4 with mixed dimers: one Ga–P dimer on a whole layer of paired Ga atoms. It is clean but for the reacting site. The site is the two atoms of one dimer (Ga and P), of which the first bears CH₃ and the second H. The step takes place at the first of those two atoms. In the equation, * marks a group on the surface.", "molecules": ["hydrogen"], "series": [{"series": "exchange with a surface group, as the crystal changes (reaction: H₂(g) + CH₃* → H* + CH₄(g); face: (001)-2×4 with mixed dimers; cover of the other sites: none; other atom's group: H)", "what_changes": "the crystal", "here": "GaP, at a surface Ga atom"}, {"series": "exchange with a surface group, as the reaction changes (crystal: GaP; face: (001)-2×4 with mixed dimers; cover of the other sites: none; other atom's group: H; at a surface Ga atom)", "what_changes": "the reaction", "here": "H₂(g) + CH₃* → H* + CH₄(g)"}, {"series": "exchange with a surface group, as the face changes (reaction: H₂(g) + CH₃* → H* + CH₄(g); crystal: GaP; cover of the other sites: none; other atom's group: H; at a surface Ga atom)", "what_changes": "the face", "here": "(001)-2×4 with mixed dimers"}], "method": {"slab": "The slab has 7 atomic layers, and was built at the bulk's r²SCAN+rVV10 lattice constants. Its lowest two layers are held, as is the underside's ending of H on three dangling bonds in four. The top's reconstruction and cover were chosen, and weren't tested against others. For this record DFT relaxed all but the 56 held atoms of the slab's 129 (Ga₅₀P₅₀CH₂₈), in a periodic cell of 15.38 by 15.38 Å at 90° (2.36 nm²) that is 25 Å high.", "dft": "Plane-wave PAW DFT in our DFT code, with a cutoff of 510 eV (around which the plane waves fade out), the single k-point (0.25, 0.25), Gaussian smearing of 0.02 eV and a dipole correction. Each gas is one molecule in a box, at the same cutoff. Structures were converged on r²SCAN+rVV10's own forces, to 0.03 eV/Å unless a doubt says otherwise, by our optimiser, in which a learned potential only chooses the next point. Each energy is then a single point with a search for lower electronic states, magnetic ones included. The values in HSE06-D3(BJ), rev-vdW-DF2, RPBE and ωB97M-V are such single points on r²SCAN+rVV10's structures, and not those methods' own minima or saddles. RPBE has no dispersion term, so can put a state that dispersion binds, as it does a large adsorbed molecule, far too high.", "search": "Paths were searched with the potential PET-MAD (PET-MAD-S 1.6, learned from r²SCAN without spin), with D3(BJ) added. From 1 choice of reacting atoms it relaxed 144 poses with the bonds half made, tried to climb from 20 of them to saddles, and drove the bonds from 10 other starts, and found 29 paths, repeats included. 3 of the lowest paths were then tried in DFT. The record gives one that runs downhill from the gas if there is one, and otherwise the lowest, preferring those without side reactions. Each saddle has a negative curvature in DFT, and was followed down on both sides. A lower path, or another reaction altogether, may exist. Any barrier between the gas and the path's start wasn't searched for in DFT.", "zero_point_terms": "They are harmonic, from the vibrations of 11 atoms at and around the reacting bonds, with all the others held. Each is for r²SCAN+rVV10's own states, and needn't suit a method whose value is between others.", "warnings": "The optimiser's points go through the program's interface for dynamics, which can warn of a trajectory's energy whenever the search jumps to an unrelated structure. A real change of electronic state at a given structure shows against its single point, and is then listed as a doubt."}, "known_errors": ["This sort of step hasn't been checked against measurements. Where 17 of our saddles' energies from the gas were set against experiments, mostly for small molecules on silicon and metals, r²SCAN+rVV10 was off by 0.38 eV on average (70% of their mean size), and too low in 16. On the same structures the error was 0.30 eV (55%) in rev-vdW-DF2, 0.28 eV (51%) in RPBE.", "In 94 random steps of this kind, a second search with two to four times the tries found a path more than 0.1 eV lower, or one with no barrier, in 6, where barriers averaged 1.0 eV. Six slower ones hadn't ended, and neither search can find a mechanism that wasn't among its routes.", "On our structures, mostly of non-metals, VASP's single points repeated 133 of r²SCAN+rVV10's barriers to 0.008 eV on average (1% of their mean size), and 159 reaction energies to 0.012 eV (1%). A finer k-mesh moved such values by under 0.01 eV on average (under 1%), and by 0.17 eV at most.", "Energies are electronic ones, extrapolated to no smearing, with no zero-point, thermal or entropy terms and no spin–orbit coupling. They hold for this slab and coverage, and the slab's size wasn't varied for this case."], "reacting_bonds": {"site_and_mechanism": "the molecule's H atom bonds to the surface group's C atom, and the rest of the molecule stays on the surface", "bonds_to_form": ["H131–C126"], "bonds_to_break": ["H130–H131", "Ga2–C126"], "pairs_that_the_search_drew_together": ["H130–Ga2"]}, "outcome": "One saddle was found on the path.", "values": [{"quantity": "barrier", "definition": "The energy of the saddle less that of the path's start.", "eV": {"r²SCAN+rVV10": 1.73, "HSE06-D3(BJ)": 1.77, "rev-vdW-DF2": 1.78, "RPBE": 1.9, "ωB97M-V": 1.84}, "agreement": "The slab's 4 methods with dispersion span 0.11 eV, or 6% of r²SCAN+rVV10's value.", "zero_point_term_to_add_eV": {"r²SCAN+rVV10": 0.03}}, {"quantity": "saddle's energy from the gas", "definition": "The energy of the saddle less that of the reactants apart. It's negative where the saddle lies below the gas's level.", "eV": {"r²SCAN+rVV10": 1.68, "HSE06-D3(BJ)": 1.69, "rev-vdW-DF2": 1.72, "RPBE": 1.94, "ωB97M-V": 1.76}, "agreement": "The slab's 4 methods with dispersion agree on the sign, and span 0.08 eV, or 5% of r²SCAN+rVV10's value. RPBE, without dispersion, has the same sign as r²SCAN+rVV10.", "zero_point_term_to_add_eV": {"r²SCAN+rVV10": 0.08}}, {"quantity": "reverse barrier", "definition": "The energy of the saddle less that of the path's end.", "eV": {"r²SCAN+rVV10": 2.19, "HSE06-D3(BJ)": 2.25, "rev-vdW-DF2": 2.18, "RPBE": 2.35, "ωB97M-V": 2.31}, "agreement": "The slab's 4 methods with dispersion span 0.13 eV, or 6% of r²SCAN+rVV10's value.", "zero_point_term_to_add_eV": {"r²SCAN+rVV10": -0.09}}, {"quantity": "largest rise", "definition": "Each method's own largest rise from one state to a later one, between the reactants and the products, among the states that it calculated. In r²SCAN+rVV10 it's from the path's start to the saddle.", "eV": {"r²SCAN+rVV10": 1.73, "HSE06-D3(BJ)": 1.77, "rev-vdW-DF2": 1.78, "RPBE": 1.94, "ωB97M-V": 1.84}, "agreement": "The slab's 4 methods with dispersion span 0.11 eV, or 6% of r²SCAN+rVV10's value.", "zero_point_term_to_add_eV": {"r²SCAN+rVV10": 0.03}}, {"quantity": "adsorption energy", "definition": "The energy of the path's start less that of the reactants apart. It's negative where the gas binds, before it reacts. Only places near the reacting sites were searched.", "eV": {"r²SCAN+rVV10": -0.05, "HSE06-D3(BJ)": -0.08, "rev-vdW-DF2": -0.05, "RPBE": 0.04, "ωB97M-V": -0.08}, "agreement": "The slab's 4 methods with dispersion agree on the sign, and span 0.03 eV. RPBE, without dispersion, has the opposite sign to r²SCAN+rVV10.", "zero_point_term_to_add_eV": {"r²SCAN+rVV10": 0.05}}, {"quantity": "reaction energy", "definition": "The energy of the products apart less that of the reactants apart. It's negative where the step releases energy. The surface after was relaxed from this path's end, and may not be in its lowest form.", "eV": {"r²SCAN+rVV10": -0.4, "HSE06-D3(BJ)": -0.41, "rev-vdW-DF2": -0.35, "RPBE": -0.48, "ωB97M-V": -0.41}, "agreement": "The slab's 4 methods with dispersion agree on the sign, and span 0.06 eV, or 15% of r²SCAN+rVV10's value. RPBE, without dispersion, has the same sign as r²SCAN+rVV10.", "zero_point_term_to_add_eV": {"r²SCAN+rVV10": 0.15}}, {"quantity": "reaction energy before anything leaves", "definition": "The energy of the path's end less that of the reactants apart.", "eV": {"r²SCAN+rVV10": -0.51, "HSE06-D3(BJ)": -0.56, "rev-vdW-DF2": -0.46, "RPBE": -0.42, "ωB97M-V": -0.55}, "agreement": "The slab's 4 methods with dispersion agree on the sign, and span 0.10 eV, or 20% of r²SCAN+rVV10's value. RPBE, without dispersion, has the same sign as r²SCAN+rVV10.", "zero_point_term_to_add_eV": {"r²SCAN+rVV10": 0.17}}, {"quantity": "desorption energy of what leaves", "definition": "The energy of the products apart less that of the path's end. It includes the surface's relaxation afterwards, and no barrier to it was searched for.", "eV": {"r²SCAN+rVV10": 0.12, "HSE06-D3(BJ)": 0.15, "rev-vdW-DF2": 0.11, "RPBE": -0.06, "ωB97M-V": 0.14}, "agreement": "The slab's 4 methods with dispersion agree on the sign, and span 0.04 eV, or 33% of r²SCAN+rVV10's value. RPBE, without dispersion, has the opposite sign to r²SCAN+rVV10.", "zero_point_term_to_add_eV": {"r²SCAN+rVV10": -0.02}}], "rate_constants": {"about": "log₁₀ of rates in s⁻¹ over one saddle at one site, by harmonic transition-state theory. Each takes its method's energies, and r²SCAN+rVV10's quantum vibrations of the atoms that the zero-point terms cover, with those under 50 cm⁻¹ raised to that. The spread is that of the methods with dispersion. It isn't the whole error, since tunnelling, other paths, anharmonic motion and the other atoms' entropy are left out. None is given where a barrier is too low for the theory, or from a molecule that the method binds by under 3kT. They haven't been checked against measurements, and aren't rates of growth or etching.", "tables": [{"of": "From the gas over the saddle. It's for a free site and an ideal gas at 1 Torr, and holds while adsorbed molecules mostly desorb again. None is given where they would mostly fill the site.", "rates": [{"celsius": 400, "log10_per_second": {"r²SCAN+rVV10": -8.7, "HSE06-D3(BJ)": -8.8, "rev-vdW-DF2": -9.0, "RPBE": -10.6, "ωB97M-V": -9.3}, "spread_in_decades": 0.6}, {"celsius": 550, "log10_per_second": {"r²SCAN+rVV10": -6.4, "HSE06-D3(BJ)": -6.4, "rev-vdW-DF2": -6.7, "RPBE": -8.0, "ωB97M-V": -6.9}, "spread_in_decades": 0.5}, {"celsius": 700, "log10_per_second": {"r²SCAN+rVV10": -4.8, "HSE06-D3(BJ)": -4.8, "rev-vdW-DF2": -5.0, "RPBE": -6.1, "ωB97M-V": -5.2}, "spread_in_decades": 0.4}]}]}, "states": {"about": "All of these are r²SCAN+rVV10's, unless a key names another method. An atom's number is its place in the cell, and a bonded neighbour is any atom within about 1.3 times the sum of the covalent radii, which at a saddle can be a mere contact. Energies count from the surface before the step, with any arriving gas far away. An imaginary wavenumber is from DFT's curvature along a direction that the optimiser's model gave, so its size is a lower limit. Stiff vibrations are the harmonic ones above 1300 cm⁻¹, of the atoms around the reacting bonds alone. A slab's gap and edges are those of the whole thin slab at its k-points, surface states and underside included, so they aren't the material's own. Those points omit Γ, so they can overstate even the slab's gap, and serve only to compare states. Where a molecule has no bound empty level, its LUMO is a state of its box. The dipole is the whole cell's, and is positive where its positive end is on top.", "in_order": [{"state": "the surface before the step", "is": "a minimum", "lengths_Å": {"Ga2–C126": 1.97}, "stiff_vibrations_per_cm": [1452, 1453, 2391, 3028, 3114, 3118], "bonded_neighbours_Å": {"Ga2": "C126 1.97, Ga11 2.53, Ga10 2.53, P3 2.53", "C126": "H129 1.09, H128 1.09, H127 1.09, Ga2 1.97"}, "bader_charges_e": {"Ga2": 0.69, "C126": -0.38}, "gap_eV": {"r²SCAN+rVV10": 1.47, "HSE06-D3(BJ)": 1.93}, "band_edges_from_the_vacuum_eV": {"r²SCAN+rVV10": {"highest_filled": -4.82, "lowest_empty": -3.34}, "HSE06-D3(BJ)": {"highest_filled": -5.0, "lowest_empty": -3.06}}, "dipole_e_Å": -0.19}, {"state": "the arriving gas", "is": "a molecule of H₂", "lengths_Å": {"H130–H131": 0.74}, "stiff_vibrations_per_cm": [4431], "bonded_neighbours_Å": {"H130": "H131 0.74", "H131": "H130 0.74"}, "bader_charges_e": {"H130": 0.0, "H131": 0.0}, "homo_lumo_gap_eV": {"r²SCAN+rVV10": 10.91, "HSE06-D3(BJ)": 11.48}}, {"state": "the path's start", "is": "a minimum", "energy_eV": -0.05, "lengths_Å": {"H131–C126": 3.64, "H130–H131": 0.74, "Ga2–C126": 1.97, "H130–Ga2": 4.17}, "stiff_vibrations_per_cm": [1450, 1451, 2390, 3025, 3114, 3116, 4377], "bonded_neighbours_Å": {"Ga2": "C126 1.97, Ga11 2.52, Ga10 2.53, P3 2.53", "C126": "H128 1.09, H127 1.09, H129 1.09, Ga2 1.97", "H130": "H131 0.74", "H131": "H130 0.74"}, "bader_charges_e": {"Ga2": 0.69, "C126": -0.38, "H130": 0.0, "H131": -0.02, "sum over the atoms from the gas": -0.01}, "gap_eV": {"r²SCAN+rVV10": 1.48, "HSE06-D3(BJ)": 1.94}, "dipole_e_Å": -0.19}, {"state": "the saddle", "is": "a saddle", "energy_eV": 1.68, "lengths_Å": {"H131–C126": 1.48, "H130–H131": 1.09, "Ga2–C126": 2.21, "H130–Ga2": 1.74}, "angles_deg": {"H130–H131–C126": 163, "Ga2–C126–H131": 49}, "imaginary_wavenumber_per_cm": 1440, "stiff_vibrations_per_cm": [1437, 1486, 1615, 1880, 2343, 3006, 3088, 3125], "bonded_neighbours_Å": {"Ga2": "H131 1.67, H130 1.74, C126 2.21, Ga10 2.47, Ga11 2.47", "C126": "H129 1.09, H127 1.09, H128 1.09, Ga2 2.21", "H130": "Ga2 1.74", "H131": "Ga2 1.67"}, "bader_charges_e": {"Ga2": 0.57, "C126": -0.39, "H130": -0.33, "H131": 0.16}, "gap_eV": {"r²SCAN+rVV10": 1.49, "HSE06-D3(BJ)": 1.95}, "dipole_e_Å": -0.16, "other_bonds_since_the_reactants": "Ga2–P3 parted"}, {"state": "the path's end", "is": "a minimum", "energy_eV": -0.51, "lengths_Å": {"H131–C126": 1.09, "H130–H131": 3.08, "Ga2–C126": 4.0, "H130–Ga2": 1.56}, "bonded_neighbours_Å": {"Ga2": "H130 1.56, P3 2.51, Ga11 2.51, Ga10 2.52", "C126": "H127 1.09, H131 1.09, H129 1.09, H128 1.09", "H130": "Ga2 1.56", "H131": "C126 1.09"}, "bader_charges_e": {"Ga2": 0.6, "C126": 0.0, "H130": -0.37, "H131": 0.0}, "gap_eV": {"r²SCAN+rVV10": 1.47, "HSE06-D3(BJ)": 1.94}, "dipole_e_Å": -0.29}, {"state": "the surface after the step", "is": "a minimum", "lengths_Å": {"H130–Ga2": 1.56}, "stiff_vibrations_per_cm": [1925, 2399], "bonded_neighbours_Å": {"Ga2": "H130 1.56, P3 2.51, Ga11 2.51, Ga10 2.52", "H130": "Ga2 1.56"}, "bader_charges_e": {"Ga2": 0.59, "H130": -0.37}, "gap_eV": {"r²SCAN+rVV10": 1.48, "HSE06-D3(BJ)": 1.94}, "band_edges_from_the_vacuum_eV": {"r²SCAN+rVV10": {"highest_filled": -4.91, "lowest_empty": -3.43}, "HSE06-D3(BJ)": {"highest_filled": -5.08, "lowest_empty": -3.14}}, "dipole_e_Å": -0.31}, {"state": "the leaving gas", "is": "a molecule of CH₄", "lengths_Å": {"H131–C126": 1.09}, "bonded_neighbours_Å": {"C126": "H128 1.09, H131 1.09, H127 1.09, H129 1.09", "H131": "C126 1.09"}, "bader_charges_e": {"C126": 0.02, "H131": -0.01}, "homo_lumo_gap_eV": {"r²SCAN+rVV10": 9.74, "HSE06-D3(BJ)": 10.18}}]}, "structures": {"about": "Positions in Å of the reacting groups and the atoms that hold them, with the vacuum along +z. The slab is periodic in its plane, so two bonded atoms may be printed a cell apart. The minima and saddles are r²SCAN+rVV10's.", "the path's start": "Ga2 7.75 6.46 15.28; P3 7.75 8.96 14.87; Ga10 5.77 5.82 13.84; Ga11 9.72 5.85 13.83; C126 7.76 6.21 17.24; H127 8.67 6.62 17.68; H128 6.89 6.69 17.69; H129 7.72 5.14 17.46; H130 10.24 3.37 16.55; H131 10.59 4.03 16.54", "the saddle": "Ga2 7.75 5.70 15.10; P3 7.75 9.55 15.11; Ga10 5.65 5.77 13.80; Ga11 9.85 5.79 13.80; C126 7.73 6.35 17.21; H127 8.61 6.15 17.83; H128 7.75 7.41 16.94; H129 6.82 6.17 17.78; H130 7.77 4.17 15.92; H131 7.76 5.00 16.62", "the path's end": "Ga2 7.75 6.47 15.25; P3 7.74 8.95 14.87; Ga10 5.77 5.82 13.83; Ga11 9.73 5.85 13.82; C126 4.71 8.00 17.36; H127 5.64 8.24 17.88; H128 4.61 8.65 16.49; H129 3.87 8.14 18.03; H130 7.76 6.32 16.79; H131 4.75 6.97 17.03"}, "run_times": ["relaxations with the learned potential PET-MAD and D3(BJ) (129 atoms): 56 s on 8 vCPUs (Intel Xeon).", "search for the step's paths with the learned potential PET-MAD and D3(BJ) (131 atoms): 2,226 s on 16 vCPUs (AMD EPYC).", "r²SCAN+rVV10 relaxation in our DFT code, with the learned potential PET-MAD choosing the steps, 3 runs (126 to 131 atoms): 75 to 258 s each on 16 vCPUs (AMD EPYC, Intel Xeon, Intel Xeon 6975P-C).", "r²SCAN+rVV10 single point in our DFT code, with a search for lower electronic states, 6 runs (126 to 131 atoms): 137 to 492 s each on 16 vCPUs (AMD EPYC, Intel Xeon).", "r²SCAN+rVV10 relaxation of a molecule in our DFT code, with the learned potential PET-MAD choosing the steps, 2 runs (2 to 5 atoms): 15 to 17 s each on 8 vCPUs (AMD EPYC, Intel Xeon).", "r²SCAN+rVV10 single point of a molecule in our DFT code, with a search for lower electronic states, 2 runs (2 to 5 atoms): 16 to 18 s each on 8 vCPUs (AMD EPYC).", "r²SCAN+rVV10 search for saddles and their ends in our DFT code, with the learned potential PET-MAD choosing the steps (131 atoms): 5,050 s on 16 vCPUs (Intel Xeon).", "rev-vdW-DF2 single point of a molecule in our DFT code, with a search for lower electronic states, 2 runs (2 to 5 atoms): 9 to 10 s each on 8 vCPUs (AMD EPYC).", "RPBE single point of a molecule in our DFT code, with a search for lower electronic states, 2 runs (2 to 5 atoms): 6 s each on 8 vCPUs (AMD EPYC).", "HSE06-D3(BJ) single point of a molecule in our DFT code, with a search for lower electronic states, 2 runs (2 to 5 atoms): 9 to 11 s each on 8 vCPUs (AMD EPYC).", "ωB97M-V single point of a molecule in our DFT code, with a search for lower electronic states, 2 runs (2 to 5 atoms): 22 to 30 s each on 8 vCPUs (AMD EPYC).", "rev-vdW-DF2 single point in our DFT code, with a search for lower electronic states (129 atoms): 304 s on 16 vCPUs (Intel Xeon).", "RPBE single point in our DFT code, with a search for lower electronic states (129 atoms): 86 s on 16 vCPUs (AMD EPYC).", "HSE06-D3(BJ) single point in our DFT code, with a search for lower electronic states (129 atoms): 1,028 s on 16 vCPUs (AMD EPYC).", "a run of our DFT code that needed more memory, 2 runs (126 to 129 atoms): 1,296 to 2,016 s each on 16 vCPUs (AMD EPYC, Intel Xeon 6975P-C).", "ωB97M-V single point in our DFT code, with a search for lower electronic states (129 atoms): 3,975 s on 32 vCPUs (AMD EPYC 9755).", "rev-vdW-DF2 single points on 4 structures in our DFT code, with a search for lower electronic states (131 atoms): 458 s on 16 vCPUs (AMD EPYC).", "RPBE single points on 4 structures in our DFT code, with a search for lower electronic states (131 atoms): 684 s on 16 vCPUs (Intel Xeon).", "HSE06-D3(BJ) single points on 4 structures in our DFT code, with a search for lower electronic states (131 atoms): 3,446 s on 16 vCPUs (AMD EPYC 9R45).", "ωB97M-V single points on 4 structures in our DFT code, with a search for lower electronic states (131 atoms): 7,221 s on 32 vCPUs (AMD EPYC).", "r²SCAN+rVV10 force constants by finite differences in our DFT code, 5 runs (126 to 131 atoms): 706 to 3,633 s each on 16 vCPUs (AMD EPYC, Intel Xeon).", "r²SCAN+rVV10 force constants by finite differences in our DFT code, 2 runs (2 to 5 atoms): 22 to 53 s each on 8 vCPUs (AMD EPYC)."]}